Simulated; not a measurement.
{"formula": "Ba2MnSbO6", "space_group": "I4/mmm", "property": "relaxed structure and formation energy", "method": {"name": "r²SCAN+U (U = 1.7 eV on Mn)", "program": "dft", "known_error": "On oxides and halides with a U in our tests, it missed measured formation enthalpies by 0.03 eV per atom and volumes by 1% on average. Its competing phases and elements may have used any of our builds. Put on one zero, their energies agreed within 0.13 meV per atom in nine of ten, but about one magnetic run in fifty ended in another state."}, "notes": ["The values with spin–orbit coupling rest on a further run, with no atom moved and the spins started along c. All the others leave it out.", "The hull is built from a list of measured and predicted phases of these elements, in the same method. Most of those were relaxed by a learned potential and then loosely by DFT, which in a few left the potential's cell as it was.", "The energies of the metals with a U, and of O₂, F₂ and Cl₂, each have a shift that is fitted to measured formation enthalpies.", "A label such as O1 counts that element's sites, in the structure's order.", "The formation energy is relative to bcc Ba, Mn's fitted energy, rhombohedral Sb and O₂'s fitted energy.", "In our tests on oxides, the gap in r²SCAN with a U missed measured ones by 0.5 eV on average, and was about as often too wide as too narrow.", "r²SCAN+U can choose the wrong magnetic order, or give one to a crystal that really has none.", "With a U, an order of the d orbitals can distort a crystal far more than it really does."], "caution": "Some of these results are doubtful; see the notes after them.", "values": {"formation_energy_eV_per_atom": -2.5, "energy_above_hull_meV_per_atom": 0, "band_gap_eV": 0.57, "gap_is_direct": false, "least_direct_gap_eV": 1.21, "density_g_per_cm3": 6.74, "volume_Å3_per_atom": 13.48, "magnetic_order": "ferromagnetic", "kind_of_order_is_decided_in_this_method": true, "net_moment_μB_per_formula_unit": 4.0, "formation_energy_with_spin_orbit_eV_per_atom": -2.496, "band_gap_with_spin_orbit_eV": 0.57, "dimensions_of_bonding": 3, "is_polar": false, "nearest_neighbours_Å": {"Mn–O": 1.95, "Sb–O": 1.95, "Ba–O": 2.82}, "neighbours": {"Ba": "12 O (4 at 2.82 and 8 at 2.91 Å) [BaO₁₂ cuboctahedron]", "Mn": "6 O (4 at 1.95 and 2 at 2.31 Å) [MnO₆ octahedron, uneven bonds]", "Sb": "6 O (2 at 1.95 and 4 at 2.03 Å) [SbO₆ octahedron]", "O1": "1 Sb at 1.95 Å, 1 Mn at 2.31 Å (Sb–O–Mn 180°) and 4 Ba at 2.82 Å", "O2": "1 Mn at 1.95 Å, 1 Sb at 2.03 Å (Mn–O–Sb 180°) and 4 Ba at 2.91 Å"}, "shortest_distances_of_other_pairs_Å": {"Ba–Mn": 3.53, "Ba–Sb": 3.53, "Ba–Ba": 3.98, "Mn–Sb": 3.98}, "lowest_mixture_of_other_formulas": [{"formula": "Ba3MnSb2O9", "space_group": "C2/c", "share_of_atoms": 0.75, "formation_energy_eV_per_atom": -2.48, "structure_is_from": "the Materials Project"}, {"formula": "BaMnO3", "space_group": "P6_3mc", "share_of_atoms": 0.25, "formation_energy_eV_per_atom": -2.539, "structure_is_from": "the Materials Project"}], "energy_above_that_mixture_meV_per_atom": -6}, "structure": {"cell": {"a": 5.624, "c": 8.524}, "sites": [["Ba", "4d", 0, 0.5, 0.25], ["Mn", "2a", 0, 0, 0], ["Sb", "2b", 0, 0, 0.5], ["O", "4e", 0, 0, 0.271], ["O", "8h", 0.2454, 0.2454, 0]], "relaxed_in": "r²SCAN+U (U = 1.7 eV on Mn)", "before_relaxation": {"source": "a calculated one from the Open Quantum Materials Database", "space_group": "Fm-3m", "cell": {"a": 8.132}, "sites": [["Ba", "8c", 0.25, 0.25, 0.25], ["Mn", "4a", 0, 0, 0], ["Sb", "4b", 0.5, 0.5, 0.5], ["O", "24e", 0.2521, 0, 0]]}}, "notes_on_the_results": {"notes": ["A learned potential took the relaxation's first steps, and DFT finished it.", "Through its 12 O, Ba shares faces with 6 Ba, 4 Mn and 4 Sb, and corners with 12 Ba. Through its 6 O, Mn shares faces with 8 Ba, and corners with 6 Sb. Through its 6 O, Sb shares faces with 8 Ba, and corners with 6 Mn.", "No other structure of this formula was found to lie lower.", "The gap depends on the magnetic order: on the k-points of the final runs in r²SCAN+U, an order with opposed spins at +13.6 meV per Mn has a gap about 0.7 eV wider than the given order's.", "Occupations of the d shells' natural orbitals, out of 1 for each spin, with U = 1.7 eV on Mn: Mn, majority 1.00 × 2, 0.99, 0.96, 0.47 and minority 0.23, 0.11, 0.10, 0.08 × 2.", "The electrons with a U may settle in several states, and this is the lowest that a search found in this cell. The orbitals with a U have less symmetry than the starting structure, and the atoms were free to follow.", "The band gap is indirect, from Γ to a point near k = (0.5, 0.5, 0.5). Both edges of the gap belong to the majority spin. The least direct gap within one spin lies at a point near k = (0.5, 0.5, 0.5). Here k is in the reciprocal axes of the conventional cell.", "The search for its ground state included starts in which octahedra of Mn had been given a Jahn–Teller distortion, and the lowest state came from those. Other distortions weren't searched for, so the crystal may be unstable against one.", "Its competing phases had fewer starts in their searches, so one with Mn may have a lower state too, which would raise the energy above the hull."]}, "run_times": {"relaxation_and_ground_state": ["The learned potential PET-OMat, first guess at the structure, which DFT may not use (10 atoms): 10 s on 4 vCPUs (AMD EPYC).", "r²SCAN+U single point, 16 runs (spin-polarised): from 6 s (10 atoms, 4×4×4 k-mesh) to 17 s (10 atoms, 9×9×9 k-mesh) on 4 vCPUs, summing to 2.7 min.", "r²SCAN+U single point, 3 runs (spin-polarised): from 13 s (40 atoms, 64 k-points, light settings) to 32 s (40 atoms, 196 k-points) on 16 vCPUs (AMD EPYC), summing to 59 s.", "r²SCAN+U search for the lowest filling of the orbitals, 3 runs (10 atoms, 16 k-points, spin-polarised, light settings): 5 to 33 s each on 4 vCPUs, summing to 49 s.", "r²SCAN+U search for the lowest filling of the orbitals (20 atoms, 15 k-points, spin-polarised, light settings): 7 s on 16 vCPUs (Intel Xeon).", "r²SCAN+U relaxation, 3 runs (spin-polarised, 5 steps): from 8 s (10 atoms, 7×7×7 k-mesh) to 27 s (40 atoms, 100 k-points) on 16 vCPUs (AMD EPYC), summing to 53 s.", "r²SCAN+U single point (20 atoms, 108 k-points, spin-polarised, light settings): 23 s on 4 vCPUs (AMD EPYC).", "r²SCAN+U single point, 18 runs (spin-polarised): from 6 s (10 atoms, 4×4×4 k-mesh) to 1.7 min (20 atoms, 96 k-points, light settings) on 16 vCPUs (Intel Xeon), summing to 9.9 min.", "r²SCAN+U single point (10 atoms, 4×4×4 k-mesh, spin-polarised): 15 s on 4 vCPUs (Intel Xeon).", "r²SCAN+U relaxation, 10 runs (spin-polarised): from 11 s (20 atoms, 64 k-points, 2 steps) to 3.4 min (10 atoms, 9×9×9 k-mesh, 4 steps) on 16 vCPUs (Intel Xeon), summing to 9.6 min.", "r²SCAN+U single point with band energies, 3 runs (10 atoms, spin-polarised): from 7 s (96 k-points, bands at 18 k-points) to 27 s (300 k-points, bands at 244 k-points) on 16 vCPUs (Intel Xeon), summing to 48 s.", "r²SCAN+U+SOC single point with band energies (10 atoms, 96 k-points, bands at 18 k-points): 1.7 min on 16 vCPUs (Intel Xeon).", "Together these used 6.7 vCPU-hours."]}}